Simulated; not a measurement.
{"formula": "CuZn2InS4", "space_group": "I-42m", "property": "Seebeck coefficient against doping and temperature", "of": {"carriers": "holes"}, "method": {"name": "Boltzmann equation at a constant relaxation time, on r²SCAN's bands with spin–orbit coupling", "program": "The DFT code and BoltzTraP2 26.3.1"}, "notes": ["BoltzTraP2 interpolated the bands from 134 k-points that symmetry leaves distinct, and misses further points near the edges by about 1 meV.", "Each mass is that of one parabolic band with as many holes and the same conductivity or Seebeck coefficient.", "The values without an axis are for grains of all orientations side by side.", "While one sign of carrier conducts, the coefficient depends on how the relaxation time changes with energy, and not on its length. The second set of values has scattering in proportion to the density of states, which in doped crystals missed measurements by more, nearly always falling short, and sometimes had the wrong sign.", "Doping only moves the Fermi level in the static crystal's bands, which is crude at 10²¹ per cm³. Phonon drag and polarons are left out, and whether the crystal can be so doped or so heated isn't calculated.", "The remaining notes are on the crystal's structure and ground state.", "r²SCAN puts Cu's and Ag's filled d levels too high, so such a compound's gap is typically 0.6 to 1.1 eV too narrow, and can close."], "caution": "Some of these results are doubtful; see the notes after them.", "values": {"net_doping_per_cm3": [1e+18, 1e+19, 1e+20, 1e+21], "seebeck_coefficient_microvolt_per_K": {"300 K": [610, 414, 231, 98], "600 K": [731, 533, 338, 163], "900 K": [758, 588, 391, 201]}, "seebeck_coefficient_with_scattering_by_density_of_states_microvolt_per_K": {"300 K": [492, 299, 136, 40], "600 K": [628, 431, 241, 86], "900 K": [-156, 484, 306, 129]}, "seebeck_coefficient_by_axis_microvolt_per_K": {"a": {"300 K": [608, 412, 229, 97], "600 K": [729, 531, 337, 162], "900 K": [758, 587, 390, 201]}, "c": {"300 K": [614, 418, 236, 100], "600 K": [736, 538, 343, 165], "900 K": [760, 590, 393, 202]}}, "conductivity_over_relaxation_time_1e18_per_ohm_m_s": {"300 K": [0.024, 0.23, 2.3, 20], "600 K": [0.019, 0.19, 1.9, 17], "900 K": [0.016, 0.16, 1.6, 14]}, "conductivity_over_relaxation_time_by_axis_1e18_per_ohm_m_s": {"a": {"300 K": [0.025, 0.25, 2.4, 20], "600 K": [0.02, 0.2, 2.0, 18], "900 K": [0.017, 0.16, 1.6, 15]}, "c": {"300 K": [0.021, 0.2, 2.0, 18], "600 K": [0.018, 0.18, 1.8, 16], "900 K": [0.015, 0.15, 1.4, 13]}}, "undoped_seebeck_coefficient_microvolt_per_K": {"900 K": -496}, "undoped_seebeck_coefficient_with_scattering_by_density_of_states_microvolt_per_K": {"900 K": -618}, "undoped_seebeck_coefficient_by_axis_microvolt_per_K": {"a": {"900 K": -495}, "c": {"900 K": -498}}, "undoped_conductivity_over_relaxation_time_1e18_per_ohm_m_s": {"900 K": 0.0065}, "undoped_conductivity_over_relaxation_time_by_axis_1e18_per_ohm_m_s": {"a": {"900 K": 0.0067}, "c": {"900 K": 0.0061}}, "undoped_carriers_of_each_sign_per_cm3": {"900 K": 4.4e+16}, "fermi_level_below_the_valence_band_top_eV": {"300 K": [-0.1, -0.04, 0.02, 0.13], "600 K": [-0.29, -0.17, -0.05, 0.1], "900 K": [-0.51, -0.33, -0.15, 0.05]}, "conductivity_mass_in_electron_masses": {"300 K": [1.2, 1.2, 1.2, 1.4], "600 K": [1.4, 1.4, 1.5, 1.6], "900 K": [1.8, 1.8, 1.8, 2.0]}, "seebeck_mass_in_electron_masses": {"300 K": [2.5, 2.5, 2.7, 3.5], "600 K": [3.2, 3.2, 3.2, 3.4], "900 K": [3.2, 3.2, 3.2, 3.2]}, "highest_power_factor_over_relaxation_time_1e10_W_per_m_K2_s": {"300 K": 19, "600 K": 46, "900 K": 58}, "doping_at_that_power_factor_per_cm3": {"300 K": 1e+21, "600 K": 1e+21, "900 K": 1e+21}, "seebeck_coefficient_at_that_power_factor_microvolt_per_K": {"300 K": 98, "600 K": 163, "900 K": 201}, "with_a_coefficient_of_at_least_100_microvolt_per_K": {"highest_power_factor_over_relaxation_time_1e10_W_per_m_K2_s": {"300 K": 19}, "doping_at_that_power_factor_per_cm3": {"300 K": 9e+20}, "seebeck_coefficient_at_that_power_factor_microvolt_per_K": {"300 K": 101}}, "gap_of_these_bands_eV": 1.17}, "structure": {"cell": {"a": 5.454, "c": 10.958}, "sites": [["Cu", "2a", 0, 0, 0], ["Zn", "4d", 0, 0.5, 0.25], ["In", "2b", 0, 0, 0.5], ["S", "8i", 0.2362, 0.2362, 0.1286]], "relaxed_in": "r²SCAN", "starting_structure": "a calculated one from the Materials Project"}, "ground_state": {"method": "r²SCAN", "program": "dft", "energy_above_hull_meV_per_atom": 5, "magnetic_order": "none"}, "notes_on_the_results": {"notes": ["The undoped crystal's own electrons and holes change the coefficient by 10 μV/K or more up to 10¹⁸ per cm³ at 900 K, and the second set's often at heavier doping and lower temperature too. Those values hang on the gap, and on giving electrons and holes the same relaxation time. r²SCAN usually makes a gap too narrow. HSE06 gives these bands a gap of 2.04 eV.", "The bands have a gap of 1.17 eV, against a gap of 1.19 eV without spin–orbit coupling.", "Within 0.3 eV of their top, the valence bands have maxima at Γ (one valley), at Γ (one valley, 0.03 eV lower) and at Γ (one valley, 0.13 eV lower).", "The undoped values hang on the gap, and the coefficient above all on the assumption that electrons and holes have the same relaxation time. At 900 K they hold only for a perfect crystal, since a real one's defects can outnumber so few carriers. At 300 and 600 K the gap is too wide for the sums to give them.", "The highest power factor is sought among the dopings of 10¹⁷ to 10²¹ per cm³ that give the coefficient the carriers' own sign, and leave the Fermi level within 0.5 eV of the gap. At 300, 600 and 900 K it is still rising at one of those limits. At 300 K its coefficient is under 100 μV/K in size, so the carriers' own conduction of heat would leave a poor thermoelectric."], "on_the_method": {"known_error": "In our only tests with gaps over 1 eV in r²SCAN, on three oxides and TiCoSb, whose gaps reach 2.2 eV, it fell short of all 14 measured coefficients, typically by a third."}}, "run_times": {"this_property": ["r²SCAN+SOC single point with band energies, 3 runs (8 atoms, 75 k-points): from 11 s (bands at 30 k-points) to 20 s (bands at 85 k-points) on 16 vCPUs (AMD EPYC), summing to 49 s.", "r²SCAN+SOC single point with band energies (8 atoms, 75 k-points, bands at 3 k-points): 23 s on 4 vCPUs (AMD EPYC).", "BoltzTraP2, band interpolation and Boltzmann transport (8 atoms, 12 bands, 134 irreducible k-points): 10 s on 4 vCPUs (AMD EPYC).", "BoltzTraP2, band interpolation and search for valleys (8 atoms, 12 bands, 134 irreducible k-points): 10 s on 4 vCPUs (AMD EPYC).", "Together these used 16 vCPU-minutes."]}}